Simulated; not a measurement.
{"formula": "TlSrO2Br", "space_group": "P2_1/m", "property": "electric field gradients and quadrupole couplings", "method": {"name": "r²SCAN+rVV10", "program": "dft", "known_error": "In our tests on 74 crystals, 83 quadrupole couplings of various elements lay typically 10% from the measured ones, and within 25% four times in five, though small ones can be far off."}, "notes": ["The gradients are for atoms at rest. Vzz is the tensor's principal value of largest size. A coupling is the size of eQVzz/h, for the isotope's tabulated quadrupole moment Q (Stone, IAEA, INDC(NDS)-0833, 2021). A site's number counts its element's sites in the structure's order.", "Spin–orbit coupling is left out, which can move the gradients at and beside Tl. In our tests it moved some heavy elements' by next to nothing, and Bi's in Bi₂Se₃ by over half.", "We haven't compared a gradient at Tl with measurement, so the known error doesn't cover it.", "The remaining notes are on the crystal's structure and ground state.", "The gap in r²SCAN+rVV10 is typically 20 to 30% too narrow, by our tests."], "structure": {"cell": {"a": 6.817, "b": 4.354, "c": 8.191, "beta": 93.41}, "sites": [["Tl", "2e", 0.0565, 0.25, 0.1452], ["Sr", "2e", 0.2089, 0.25, 0.6097], ["Br", "2e", 0.4603, 0.25, 0.2826], ["O", "2e", 0.0826, 0.25, 0.8958], ["O", "2e", 0.966, 0.25, 0.377]], "relaxed_in": "r²SCAN+rVV10", "starting_structure": "a calculated one from the Alexandria database"}, "values": {"sites": {"Tl": {"Vzz_1e21_V_per_m2": -57.5, "asymmetry": 0.48}, "Sr": {"Vzz_1e21_V_per_m2": 4.99, "asymmetry": 0.28, "isotope": "87Sr", "quadrupole_coupling_size_MHz": 36.8, "highest_NQR_line_MHz": 6.09}, "Br": {"Vzz_1e21_V_per_m2": 12.1, "asymmetry": 0.08, "Vzz_axis": "towards a neighbouring Tl", "isotope": "79Br", "quadrupole_coupling_size_MHz": 90.3, "highest_NQR_line_MHz": 45.2}, "O1": {"Vzz_1e21_V_per_m2": 9.62, "asymmetry": 0.57, "isotope": "17O", "quadrupole_coupling_size_MHz": 5.96, "highest_NQR_line_MHz": 1.69}, "O2": {"Vzz_1e21_V_per_m2": 13.8, "asymmetry": 0.02, "isotope": "17O", "quadrupole_coupling_size_MHz": 8.53, "highest_NQR_line_MHz": 2.56}}}, "ground_state": {"method": "r²SCAN+rVV10", "program": "dft", "energy_above_hull_meV_per_atom": 75, "magnetic_order": "none"}, "notes_on_the_results": {"notes": ["By Löwdin's projections, Br's p orbital along the axis of Vzz holds 1.71 electrons, and the two across it 1.85 each on average. These counts move charge from anions to cations, so they compare only between sites with like neighbours, and to about 0.03 electron. In our tests an imbalance of under 0.2 electron followed the gradient poorly."]}, "run_times": {"this_property": ["r²SCAN+rVV10 single point with electric field gradients (10 atoms, 168 k-points): 17 s on 16 vCPUs (Intel Xeon).", "r²SCAN+rVV10 single point (10 atoms, 168 k-points): 8 s on 16 vCPUs (Intel Xeon).", "Together these used 6.7 vCPU-minutes."]}}